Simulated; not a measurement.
{"formula": "Zr2Co2Si", "space_group": "Cmmm", "property": "electric field gradients and quadrupole couplings", "method": {"name": "r²SCAN", "program": "dft", "known_error": "In our tests on 74 crystals, none a known magnet or with a U, 83 quadrupole couplings lay typically 10% from the measured ones, but small ones can be far off, and in four salts with nearly degenerate d orbitals Fe's Mössbauer splittings were mostly 1.6 to 3 times too large."}, "notes": ["The gradients are for atoms at rest. Vzz is the tensor's principal value of largest size. A coupling is the size of eQVzz/h, for the isotope's tabulated quadrupole moment Q (Stone, IAEA, INDC(NDS)-0833, 2021).", "The gradients are those of the magnetic state, whose order, uneven filling of the orbitals or slight distortion can give a site a gradient or an asymmetry that the structure's symmetry forbids. Where it makes a site's atoms differ, the largest is given. An NQR line leaves out the hyperfine field of that order, which would split it.", "The remaining notes are on the crystal's structure and ground state.", "r²SCAN puts the magnetic metals Cr, Fe and Co too low in energy beside many of their compounds, so one that has been made can seem unstable, most of all where that element is among its competing phases.", "r²SCAN can give a metal moments that are too large, or that the real one lacks, and can choose the wrong order."], "caution": "Some of these results are doubtful; see the notes after them.", "structure": {"cell": {"a": 4.01, "b": 12.432, "c": 3.21}, "sites": [["Zr", "4i", 0, 0.1367, 0], ["Co", "4j", 0, 0.3169, 0.5], ["Si", "2c", 0.5, 0, 0.5]], "relaxed_in": "r²SCAN", "starting_structure": "a guess, made by putting other elements into a structure that a learned potential had relaxed, and scaling its cell"}, "values": {"sites": {"Zr": {"Vzz_1e21_V_per_m2": -3.81, "asymmetry": 0.47, "isotope": "91Zr", "quadrupole_coupling_size_MHz": 16.2, "highest_NQR_line_MHz": 4.68}, "Co": {"Vzz_1e21_V_per_m2": 8.76, "asymmetry": 0.3, "Vzz_axis": "along c", "isotope": "59Co", "quadrupole_coupling_size_MHz": 89.0, "highest_NQR_line_MHz": 18.9}, "Si": {"Vzz_1e21_V_per_m2": -6.56, "asymmetry": 0.76}}}, "ground_state": {"method": "r²SCAN", "program": "dft", "energy_above_hull_meV_per_atom": 231, "magnetic_order": "antiferromagnetic"}, "notes_on_the_results": {"notes": ["By Löwdin's projections, Co's d orbitals hold 7.87 electrons, and dxy + dx²−y² − (dxz + dyz)/2 − dz² is +0.06, with z along the axis of Vzz. These counts move charge from anions to cations, so they compare only between sites with like neighbours, and to about 0.03 electron. A positive imbalance makes Vzz more positive, but uneven p orbitals, which aren't counted, often outweigh it.", "At Zr and Si, a coarser mesh of k-points may change the gradient by up to a quarter, or by 0.04 × 10²¹ V/m² where it is small.", "The remaining notes are on the crystal's structure and ground state.", "Another structure of this formula, one from Alexandria in space group C2/c, lies 126 meV per atom below the crystal."]}, "run_times": {"this_property": ["r²SCAN single point with electric field gradients, 2 runs (10 atoms, spin-polarised): 29 s (1,200 k-points) and 50 s (2,470 k-points) on 16 vCPUs (AMD EPYC).", "r²SCAN single point (10 atoms, 540 k-points, spin-polarised): 23 s on 16 vCPUs (AMD EPYC).", "Together these used 27 vCPU-minutes."]}}